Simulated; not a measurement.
{"formula": "K2VPN4", "space_group": "I-4", "property": "spin–orbit splittings at the band edges", "method": {"name": "r²SCAN with spin–orbit coupling", "program": "dft", "known_error": "In our tests on 11 semiconductors with no atom heavier than tellurium, r²SCAN's split-off energies were typically 5% under the measured ones (in Carrier and Wei, arXiv:cond-mat/0403409), while its gaps are usually too narrow, and its spin splittings have had only one test against measurement (Sakano et al., arXiv:1205.3005)."}, "notes": ["The bands, and so the gap, were made self-consistent with spin–orbit coupling, with no atom moved.", "Coordinates of k are in the reciprocal axes of the conventional cell.", "The remaining notes are on the crystal's structure and ground state.", "The gap in r²SCAN is typically 20 to 30% too narrow, by our tests."], "values": {"r²SCAN_gap_without_the_coupling_eV": 1.74, "r²SCAN_gap_with_the_coupling_eV": 1.72, "valence_top_at": "Γ", "conduction_bottom_at": "near k = (0.21, 0.67, 0)", "valence_spin_splitting_meV": 0, "conduction_spin_splitting_meV": 34}, "structure": {"cell": {"a": 5.468, "c": 7.749}, "sites": [["K", "2a", 0, 0, 0], ["K", "2c", 0, 0.5, 0.25], ["V", "2b", 0, 0, 0.5], ["P", "2d", 0, 0.5, 0.75], ["N", "8g", 0.0621, 0.2624, 0.6307]], "relaxed_in": "r²SCAN", "starting_structure": "a calculated one from the Open Quantum Materials Database"}, "ground_state": {"method": "r²SCAN", "program": "dft", "energy_above_hull_meV_per_atom": 0, "magnetic_order": "none"}, "notes_on_the_results": {"notes": ["Without the coupling, neither edge is a threefold level that lies clear of the other bands, so no split-off energy is given.", "Spins at the valence edge: the band's two branches lie within 1 meV of each other. At Γ the level is fourfold, or nearly, so no one linear coefficient describes it.", "Spins at the conduction edge: the band's two branches lie 34 meV apart. The edge is a valley away from the k-points at which time reversal makes them meet, so it has no linear coefficient. Of such points the band comes nearest to the edge at the zone-boundary point k = (0, 0, 1), 94 meV higher, near which its branches part by 2αk, with α of 0.07 eV Å across [0 0 1] and next to nothing along it."]}, "run_times": {"this_property": ["r²SCAN+SOC single point with band energies (8 atoms, 75 k-points, with a search for the band edges over many further k-points): 31 s on 16 vCPUs (Intel Xeon)."]}}